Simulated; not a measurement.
{"material": "amorphous SiO₂/largely crystalline HfO₂ with an oxide layer of 75% Ba and 25% La", "family": "dipole layers between amorphous silica and largely crystalline hafnia", "design": {"dopant": "Ba", "codopant": "La", "share": 25}, "added_cations_1e14_per_cm2": {"Ba": 5.44, "La": 1.81}, "method": "Learned potentials made this structure. NEP89 quenched the two films, and PET-MAD relaxed them, and then, with every mass set to 25 u, melted the middle of the stack at 5000 K, held it at 3200 K for 4.5 ps, cooled it to 1400 K in 9 ps and then to 100 K, and relaxed it. r²SCAN at 500 eV (PAW, Γ point, dipole correction) then relaxed it for up to 12 steps, towards 0.12 eV/Å. Atoms tagged 0 stayed where the potentials put them, and those tagged 2 moved as one body. The undoped stacks' and crystalline oxides' values were calculated beforehand in the DFT code, with the same PAW files. A threshold shift is the vacuum step of a blank, which is the same stack with a layer of HfO₂, less this stack's.", "check_against_measurements": "This method missed its check: for six elements, differences between mean shifts were 0.32 V off, where 0.25 was allowed and predicting no change gives 0.44. That supports a large change's direction, and not its size. The other quantities are unchecked. No measured shift was compared for Ba.", "limits": "There is no silicon channel, gate metal or fixed charge, and the layer was put at the interface by hand. The potentials have no explicit long-range electrostatics. PET-MAD's energies favour large dipoles more than r²SCAN's do, so it probably exaggerates differences between layers. The slab's free faces can set its gap. The melt's height is fixed by an assumed volume for each oxide, which the added thickness mostly repeats.", "note": "This is one small glass. Its step scatters from glass to glass by 0.6 to 1.2 V, depending on the layer, so only the mean of many is a prediction. A state's shares are as the DFT code divides it among the atoms, and another division would give other shares.", "zero_of_the_shifts": "The blank only adds HfO₂ to HfO₂, which should shift nothing, yet its vacuum step lies 0.26 ± 0.05 V from that of the stack with no layer, for an unknown cause. So the zero of these shifts is unsure by about that much, and those from the blank were mostly more negative than the measured ones.", "threshold_shift_of_all_cells_V": {"mean": -1.266, "standard_error": 0.076, "cells": 128, "mean_from_the_stack_with_no_layer": -1.001}, "r2SCAN": {"vacuum_step_hafnia_less_silica_eV": 0.025, "slab_gap_eV": 3.935, "highest_filled_state_shares": {"Si": 0.0, "O": 0.95, "Hf": 0.05, "Ba": 0.0, "La": 0.0}, "lowest_empty_state_shares": {"Si": 0.16, "O": 0.66, "Hf": 0.02, "Ba": 0.06, "La": 0.1}, "threshold_shift_V": -1.498, "largest_force_left_eV_per_angstrom": 0.08, "dopants": {"Ba": {"effective_coordination_number": 6.1, "oxygen_bond_angstrom": 2.735, "share_of_its_oxygens_on_Si": 0.46, "share_of_its_oxygens_on_Hf": 0.63}, "La": {"effective_coordination_number": 5.28, "oxygen_bond_angstrom": 2.428, "share_of_its_oxygens_on_Si": 0.75, "share_of_its_oxygens_on_Hf": 0.42}}, "Si_O_Si_bridges": 41, "oxygens_on_one_Si": 14, "O_O_bonds": 0}, "structure_from_the_learned_potentials": {"cell_angstrom": [10.5, 10.5, 30.0], "elements": "Si Si O O O O O Si O O Si O O O Si O O O Si O O Si Si O O O O Si O O O O Si O Si O Si O Si O O O O O Si O Si Si Si O O Si Si O O O O O O Si O O O O O Si O Si Si O Si O O O O Hf O Hf Hf Hf O O O O O O Hf Hf Hf O O O Hf Hf Hf O O O O O Hf O O O O Hf Hf O O Hf O Hf O O O Hf Hf O O O Hf Hf O O Hf O Hf Hf O Hf O Hf O O O O O O O O O O O O O O O Ba Ba Ba La O O Ba O O O Ba O La Ba", "tags": "00011101010000001100100100011011000111101101111110000000010110110001011022212212211211211212211211212222111122221212121212111122212211111111222211111111111111111", "positions_angstrom": [[7.484, 8.54, 6.364], [7.099, 0.85, 6.353], [1.597, 6.34, 6.022], [4.838, 8.82, 14.387], [9.23, 5.509, 10.422], [7.367, 4.823, 12.374], [4.735, 9.194, 9.031], [1.178, 6.596, 12.576], [6.748, 2.186, 5.486], [4.912, 0.074, 16.322], [2.865, 2.581, 6.489], [6.34, 3.605, 7.597], [8.898, 7.745, 6.411], [1.711, 3.65, 6.052], [1.023, 4.974, 6.663], [5.766, 0.5, 7.252], [4.654, 5.346, 12.127], [2.037, 5.266, 12.197], [5.43, 6.338, 6.128], [4.28, 2.982, 5.849], [6.428, 7.309, 12.111], [6.027, 9.98, 8.503], [9.657, 0.68, 8.183], [0.155, 1.392, 11.615], [5.428, 6.012, 7.743], [2.886, 7.628, 7.979], [1.308, 4.886, 8.265], [6.086, 5.871, 12.727], [0.38, 7.259, 11.21], [9.919, 5.189, 6.472], [6.836, 10.269, 9.932], [8.909, 3.163, 11.032], [6.574, 5.019, 8.38], [10.076, 2.051, 8.977], [5.82, 3.424, 6.056], [1.222, 3.304, 10.265], [4.077, 10.096, 15.025], [3.189, 2.763, 15.15], [10.492, 5.806, 15.326], [6.456, 7.503, 5.698], [3.492, 3.012, 12.48], [8.608, 9.862, 11.929], [7.07, 8.876, 7.912], [10.494, 6.256, 13.679], [3.382, 4.449, 11.715], [6.758, 4.62, 9.926], [8.047, 4.556, 10.93], [4.099, 2.321, 13.866], [8.29, 9.555, 10.397], [3.097, 2.569, 8.088], [2.08, 8.963, 5.893], [1.762, 10.338, 6.723], [2.645, 7.499, 6.374], [8.332, 1.097, 7.373], [2.472, 10.2, 8.167], [7.482, 9.965, 5.552], [10.321, 6.966, 8.422], [2.608, 8.952, 10.406], [4.007, 6.961, 5.685], [9.784, 6.953, 10.008], [10.479, 10.43, 14.106], [2.395, 1.121, 5.968], [9.455, 10.116, 9.376], [3.425, 4.343, 10.068], [0.201, 0.15, 7.052], [9.241, 6.435, 7.301], [7.943, 5.784, 7.992], [10.351, 2.479, 10.507], [3.154, 8.936, 8.901], [8.522, 7.958, 10.154], [2.258, 3.754, 9.09], [5.884, 4.93, 5.4], [5.652, 4.193, 22.584], [5.655, 7.694, 22.577], [8.18, 0.7, 22.778], [9.733, 6.615, 20.936], [8.177, 7.698, 22.775], [4.396, 0.694, 24.161], [6.184, 7.726, 20.421], [9.646, 4.196, 24.173], [2.926, 7.69, 22.768], [7.046, 9.476, 21.005], [1.603, 5.554, 15.682], [0.405, 0.706, 22.579], [8.069, 4.332, 17.757], [7.595, 6.094, 20.878], [4.397, 4.192, 24.166], [7.8, 4.067, 19.692], [0.894, 0.168, 15.801], [5.686, 2.446, 24.541], [8.869, 2.262, 19.069], [0.402, 4.194, 22.59], [9.646, 7.697, 24.162], [2.992, 7.666, 20.24], [1.305, 4.341, 19.852], [3.246, 2.44, 24.595], [2.646, 6.651, 18.624], [0.123, 9.557, 17.143], [0.438, 9.448, 24.524], [1.755, 2.672, 20.804], [1.814, 9.444, 23.056], [0.404, 7.692, 22.579], [2.93, 0.697, 22.77], [3.247, 9.442, 24.582], [7.133, 7.893, 18.712], [7.641, 0.672, 19.898], [4.41, 5.613, 18.362], [5.823, 4.283, 19.082], [8.496, 5.952, 24.594], [9.649, 0.698, 24.164], [5.657, 0.704, 22.582], [1.81, 2.444, 23.069], [5.931, 6.01, 14.319], [5.686, 9.445, 24.528], [8.456, 1.898, 15.994], [7.062, 5.946, 23.066], [9.48, 3.114, 17.101], [8.178, 4.197, 22.787], [1.503, 6.097, 20.947], [3.248, 5.947, 24.592], [5.792, 9.153, 17.617], [7.065, 9.448, 23.065], [9.762, 4.775, 20.194], [4.896, 7.356, 17.143], [9.047, 8.437, 17.732], [7.09, 2.473, 20.894], [4.395, 7.691, 24.156], [1.81, 5.941, 23.069], [8.499, 9.447, 24.593], [2.241, 3.838, 16.652], [0.436, 5.948, 24.54], [7.062, 2.448, 23.071], [4.063, 4.832, 16.526], [8.951, 9.994, 19.07], [6.178, 0.528, 18.663], [2.594, 9.685, 15.545], [0.641, 4.138, 17.98], [4.614, 6.374, 20.385], [4.634, 8.784, 19.512], [1.949, 9.234, 20.909], [8.498, 2.446, 24.6], [5.686, 5.945, 24.533], [0.438, 2.444, 24.543], [2.926, 4.193, 22.784], [0.997, 1.992, 16.66], [9.68, 6.987, 16.114], [3.822, 0.654, 13.748], [4.476, 2.486, 20.552], [8.454, 1.94, 13.539], [6.018, 2.596, 16.636], [3.843, 6.766, 15.134], [5.678, 2.473, 14.048], [2.09, 7.797, 13.111], [0.711, 0.492, 19.634], [9.847, 4.327, 15.444], [3.058, 3.941, 18.676], [7.501, 9.076, 16.529], [7.916, 8.017, 14.238], [9.924, 7.49, 19.323], [0.735, 9.759, 12.048], [4.764, 9.168, 11.836]]}, "structure_after_r2SCAN": {"cell_angstrom": [10.5, 10.5, 30.0], "elements": "Si Si O O O O O Si O O Si O O O Si O O O Si O O Si Si O O O O Si O O O O Si O Si O Si O Si O O O O O Si O Si Si Si O O Si Si O O O O O O Si O O O O O Si O Si Si O Si O O O O Hf O Hf Hf Hf O O O O O O Hf Hf Hf O O O Hf Hf Hf O O O O O Hf O O O O Hf Hf O O Hf O Hf O O O Hf Hf O O O Hf Hf O O Hf O Hf Hf O Hf O Hf O O O O O O O O O O O O O O O Ba Ba Ba La O O Ba O O O Ba O La Ba", "tags": "00011101010000001100100100011011000111101101111110000000010110110001011022212212211211211212211211212222111122221212121212111122212211111111222211111111111111111", "positions_angstrom": [[7.484, 8.54, 6.364], [7.099, 0.85, 6.353], [1.597, 6.34, 6.022], [5.225, 8.95, 14.26], [9.255, 5.513, 10.422], [7.406, 4.802, 12.362], [4.735, 9.194, 9.031], [1.318, 6.636, 12.484], [6.748, 2.186, 5.486], [5.252, 0.252, 16.158], [2.865, 2.581, 6.489], [6.34, 3.605, 7.597], [8.898, 7.745, 6.411], [1.711, 3.65, 6.052], [1.023, 4.974, 6.663], [5.766, 0.5, 7.252], [4.722, 5.463, 11.989], [2.112, 5.281, 12.093], [5.43, 6.338, 6.128], [4.28, 2.982, 5.849], [6.587, 7.279, 11.976], [6.027, 9.98, 8.503], [9.657, 0.68, 8.183], [0.19, 1.387, 11.574], [5.428, 6.012, 7.743], [2.886, 7.628, 7.979], [1.308, 4.886, 8.265], [6.16, 5.893, 12.651], [0.454, 7.268, 11.15], [9.919, 5.189, 6.472], [6.856, 10.26, 9.92], [8.946, 3.162, 11.012], [6.574, 5.019, 8.38], [10.076, 2.051, 8.977], [5.82, 3.424, 6.056], [1.259, 3.304, 10.251], [4.441, 10.22, 14.876], [3.429, 2.817, 15.054], [10.731, 5.892, 15.229], [6.456, 7.503, 5.698], [3.649, 3.089, 12.391], [8.638, 9.853, 11.922], [7.07, 8.876, 7.912], [10.653, 6.353, 13.6], [3.48, 4.511, 11.632], [6.79, 4.598, 9.912], [8.079, 4.548, 10.923], [4.324, 2.412, 13.752], [8.31, 9.548, 10.396], [3.097, 2.569, 8.088], [2.08, 8.963, 5.893], [1.762, 10.338, 6.723], [2.645, 7.499, 6.374], [8.332, 1.097, 7.373], [2.472, 10.2, 8.167], [7.482, 9.965, 5.552], [10.321, 6.966, 8.422], [2.607, 8.951, 10.389], [4.007, 6.961, 5.685], [9.811, 6.952, 10.008], [10.77, 10.477, 14.035], [2.395, 1.121, 5.968], [9.465, 10.112, 9.366], [3.474, 4.378, 9.988], [0.201, 0.15, 7.052], [9.241, 6.435, 7.301], [7.943, 5.784, 7.992], [10.381, 2.491, 10.493], [3.154, 8.936, 8.901], [8.558, 7.962, 10.131], [2.277, 3.763, 9.078], [5.884, 4.93, 5.4], [6.118, 4.339, 22.332], [6.12, 7.84, 22.325], [8.645, 0.846, 22.526], [10.129, 6.819, 20.746], [8.642, 7.844, 22.523], [4.861, 0.839, 23.909], [6.564, 7.885, 20.194], [10.111, 4.342, 23.921], [3.391, 7.836, 22.516], [7.505, 9.604, 20.762], [1.85, 5.674, 15.547], [0.87, 0.852, 22.328], [8.435, 4.445, 17.58], [7.977, 6.254, 20.641], [4.862, 4.337, 23.915], [8.186, 4.249, 19.509], [1.296, 0.262, 15.654], [6.151, 2.591, 24.289], [9.305, 2.433, 18.935], [0.867, 4.339, 22.338], [10.111, 7.842, 23.91], [3.36, 7.842, 19.951], [1.606, 4.413, 19.752], [3.712, 2.585, 24.344], [3.088, 7.002, 18.245], [0.577, 9.634, 16.978], [0.903, 9.594, 24.272], [2.179, 2.742, 20.609], [2.279, 9.59, 22.805], [0.869, 7.838, 22.327], [3.395, 0.842, 22.519], [3.712, 9.587, 24.33], [7.547, 8.057, 18.502], [8.023, 0.834, 19.701], [4.782, 5.772, 18.168], [6.197, 4.459, 18.867], [8.961, 6.097, 24.343], [10.114, 0.843, 23.912], [6.122, 0.849, 22.33], [2.275, 2.589, 22.818], [5.973, 6.085, 14.224], [6.15, 9.59, 24.277], [8.7, 1.981, 15.891], [7.527, 6.092, 22.814], [9.808, 3.148, 16.963], [8.642, 4.343, 22.535], [1.947, 6.234, 20.666], [3.712, 6.092, 24.34], [6.189, 9.336, 17.437], [7.53, 9.594, 22.813], [10.12, 4.979, 20.01], [5.364, 7.502, 16.957], [9.406, 8.599, 17.529], [7.481, 2.642, 20.667], [4.86, 7.837, 23.904], [2.275, 6.087, 22.817], [8.964, 9.593, 24.341], [2.531, 3.98, 16.535], [0.901, 6.094, 24.289], [7.527, 2.593, 22.82], [4.316, 4.985, 16.352], [9.307, 10.214, 18.775], [6.548, 0.723, 18.48], [2.98, 9.71, 15.391], [0.974, 4.209, 17.864], [4.958, 6.55, 20.14], [5.06, 8.969, 19.3], [2.376, 9.41, 20.673], [8.963, 2.592, 24.348], [6.151, 6.091, 24.281], [0.903, 2.589, 24.292], [3.391, 4.338, 22.532], [1.296, 2.061, 16.563], [9.948, 7.074, 16.028], [4.1, 0.744, 13.605], [4.876, 2.662, 20.335], [8.544, 1.773, 13.456], [6.317, 2.828, 16.475], [3.962, 7.025, 15.162], [5.897, 2.604, 13.899], [2.283, 7.817, 12.979], [1.08, 0.628, 19.43], [10.141, 4.4, 15.335], [3.381, 4.199, 18.559], [7.881, 9.27, 16.323], [8.006, 7.945, 14.169], [10.311, 7.747, 19.178], [0.826, 9.759, 11.977], [4.813, 9.002, 11.773]]}, "run_times": ["melt and quench of 2 cells with the learned potential PET-MAD, 64 runs (161 atoms): 2,527 to 5,559 s each on 4 vCPUs (AMD EPYC, Intel Xeon).", "r²SCAN relaxation, 128 runs (161 atoms): 138 to 1,475 s each on 16 vCPUs (AMD EPYC, Intel Xeon).", "HSE06 single point, 4 runs (161 atoms): 414 to 770 s each on 16 vCPUs (AMD EPYC, Intel Xeon)."]}